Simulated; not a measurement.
{"formula": "Ag2NpI8", "space_group": "C2/m", "property": "Bader charges", "method": {"name": "r²SCAN+rVV10, with Bader's analysis of the density", "program": "our DFT code", "known_error": "In our tests on over 100 crystals, our DFT code's and VASP's mean charges of an element differed by 0.01 e in the median, and by about 0.3 e at most, in perchlorates, where our DFT code's match a calculation with all the electrons."}, "notes": ["Sites are numbered by element in the order of the structure's list, and are given only where an element's atoms differ by 0.05 e or more.", "A Bader charge is not an oxidation state: in a salt it's usually smaller, and in an alloy it also counts how the atoms share the space.", "Our own script averages the atoms' charges, and gives any maximum of the density on a bond between two like atoms of a non-metal or metalloid to those atoms.", "The values leave out spin–orbit coupling.", "The remaining notes are on the crystal's structure and ground state.", "A partly filled 5f shell has several states in r²SCAN, and a calculation can end in one that is up to 0.1 eV per atom above the lowest, with another gap and another ranking of the magnetic orders.", "The ground state's moments on neptunium are the spins alone, without the orbital moments that spin–orbit coupling brings. The real moments on neptunium, and their order, may be quite different, or they may vanish.", "r²SCAN puts the filled 5f levels of neptunium too high and the empty ones too low, so the real gap may be much wider than r²SCAN's, as it was by 1.5 to 2 eV in our tests of three dioxides.", "r²SCAN+rVV10 can choose the wrong magnetic order, or give one to a crystal that really has none."], "caution": "The crystal's structure or ground state is in some doubt; see the notes after the results.", "values": {"mean_charges_e": {"Ag": 0.3, "Np": 1.88, "I": -0.31}, "charges_of_unlike_sites_e": {"I1": -0.4, "I2": -0.04, "I3": -0.4}, "mean_basin_volumes_Å3": {"Ag": 22.1, "Np": 21.0, "I": 46.7}}, "structure": {"cell": {"a": 11.672, "b": 11.551, "c": 7.109, "beta": 107.5}, "sites": [["Ag", "4i", 0.1356, 0, 0.603], ["Np", "2a", 0, 0, 0], ["I", "4i", 0.2458, 0, 0.3101], ["I", "4i", 0.4172, 0, 0.8167], ["I", "8j", 0.0873, 0.1927, 0.7964]], "relaxed_in": "r²SCAN+rVV10", "starting_structure": "a calculated one from the Alexandria database"}, "ground_state": {"method": "r²SCAN+rVV10", "program": "our DFT code", "energy_above_hull_meV_per_atom": 29, "magnetic_order": "antiferromagnetic"}, "notes_on_the_results": {"notes": ["The basins leave out 4% of the cell, where the density is under 0.001 electrons per bohr³.", "The remaining notes are on the crystal's structure and ground state.", "The crystal's relaxation moved far from the starting structure."]}, "run_times": {"this_property": ["Our DFT code, r²SCAN+rVV10 single point with Bader charges, with its SCF unconverged (22 atoms, 48 k-points, spin-polarised): 5.4 min on 16 vCPUs (AMD EPYC).", "Our DFT code, r²SCAN+rVV10 single point with Bader charges (22 atoms, 48 k-points, spin-polarised): 33 min on 32 vCPUs (Intel Xeon).", "Together these used 19 vCPU-hours."]}}